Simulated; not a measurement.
{"formula": "SnSiSe4", "space_group": "P-42c", "property": "Seebeck coefficient against doping and temperature", "of": {"carriers": "electrons"}, "method": {"name": "Boltzmann equation at a constant relaxation time, on r²SCAN's bands with spin–orbit coupling and without rVV10", "program": "The DFT code and BoltzTraP2 26.3.1", "known_error": "In our tests on 18 doped crystals with gaps under 1 eV in r²SCAN, it missed 76 measured coefficients by 24 μV/K in the median, and nine in ten by under 100. Our checks add no k-points between the lines that a note describes, so a value can occasionally be off by several times what they show, above all where many bands cross near an edge, as in a supercell."}, "notes": ["Each mass is that of one parabolic band with as many electrons and the same conductivity or Seebeck coefficient. Those are of the electrons alone, and count the undoped crystal's own among them.", "The values without an axis are for grains of all orientations side by side.", "While one sign of carrier conducts, the coefficient depends on how the relaxation time changes with energy, and not on its length. The second set of values has scattering in proportion to the density of states, which in doped crystals missed measurements by more, nearly always falling short, and sometimes had the wrong sign.", "Doping only moves the Fermi level in the static crystal's bands, which is crude at 10²¹ per cm³. Phonon drag and polarons are left out, and whether the crystal can be so doped or so heated isn't calculated."], "caution": "Some of these results are doubtful; see the notes after them.", "values": {"net_doping_per_cm3": [1e+18, 1e+19, 1e+20, 1e+21], "seebeck_coefficient_microvolt_per_K": {"300 K": [-280, -115, -52, null], "600 K": [-388, -208, -96, null], "900 K": [-370, -276, -135, null]}, "seebeck_coefficient_with_scattering_by_density_of_states_microvolt_per_K": {"300 K": [-230, -69, -15, null], "600 K": [-313, -129, -28, null], "900 K": [-313, -180, -50, null]}, "seebeck_coefficient_by_axis_microvolt_per_K": {"a": {"300 K": [-281, -116, -52, null], "600 K": [-389, -209, -98, null], "900 K": [-375, -278, -137, null]}, "c": {"300 K": [-279, -113, -51, null], "600 K": [-385, -205, -94, null], "900 K": [-361, -273, -132, null]}}, "conductivity_over_relaxation_time_1e18_per_ohm_m_s": {"300 K": [0.14, 1.3, 9.8, null], "600 K": [0.13, 1.2, 9.5, null], "900 K": [0.23, 1.1, 9.1, null]}, "conductivity_over_relaxation_time_by_axis_1e18_per_ohm_m_s": {"a": {"300 K": [0.14, 1.3, 9.8, null], "600 K": [0.12, 1.2, 9.5, null], "900 K": [0.22, 1.1, 9.1, null]}, "c": {"300 K": [0.15, 1.4, 9.8, null], "600 K": [0.13, 1.2, 9.4, null], "900 K": [0.23, 1.1, 9.0, null]}}, "undoped_seebeck_coefficient_microvolt_per_K": {"600 K": -507, "900 K": -362}, "undoped_seebeck_coefficient_with_scattering_by_density_of_states_microvolt_per_K": {"600 K": -537, "900 K": -342}, "undoped_seebeck_coefficient_by_axis_microvolt_per_K": {"a": {"600 K": -518, "900 K": -370}, "c": {"600 K": -486, "900 K": -348}}, "undoped_conductivity_over_relaxation_time_1e18_per_ohm_m_s": {"600 K": 0.0097, "900 K": 0.17}, "undoped_conductivity_over_relaxation_time_by_axis_1e18_per_ohm_m_s": {"a": {"600 K": 0.0095, "900 K": 0.16}, "c": {"600 K": 0.01, "900 K": 0.17}}, "undoped_carriers_of_each_sign_per_cm3": {"600 K": 7.2e+16, "900 K": 1.4e+18}, "fermi_level_above_the_conduction_band_bottom_eV": {"300 K": [-0.01, 0.08, 0.28, null], "600 K": [-0.1, 0.04, 0.27, null], "900 K": [-0.15, -0.02, 0.24, null]}, "conductivity_mass_in_electron_masses": {"300 K": [0.2, 0.22, 0.29, null], "600 K": [0.23, 0.24, 0.3, null], "900 K": [0.26, 0.26, 0.31, null]}, "seebeck_mass_in_electron_masses": {"300 K": [0.19, 0.2, 0.38, null], "600 K": [0.22, 0.24, 0.37, null], "900 K": [0.27, 0.29, 0.38, null]}, "highest_power_factor_over_relaxation_time_1e10_W_per_m_K2_s": {"300 K": 2.6, "600 K": 8.9, "900 K": 17}, "doping_at_that_power_factor_per_cm3": {"300 K": 1e+20, "600 K": 1e+20, "900 K": 2e+20}, "seebeck_coefficient_at_that_power_factor_microvolt_per_K": {"300 K": -52, "600 K": -86, "900 K": -109}, "with_a_coefficient_of_at_least_100_microvolt_per_K": {"highest_power_factor_over_relaxation_time_1e10_W_per_m_K2_s": {"300 K": 1.7, "600 K": 8.7}, "doping_at_that_power_factor_per_cm3": {"300 K": 8e+18, "600 K": 9e+19}, "seebeck_coefficient_at_that_power_factor_microvolt_per_K": {"300 K": -126, "600 K": -101}}, "gap_of_these_bands_eV": 0.71}, "structure": {"cell": {"a": 5.861, "c": 9.689}, "sites": [["Sn", "2e", 0, 0, 0], ["Si", "2b", 0.5, 0, 0.25], ["Se", "8n", 0.2544, 0.2829, 0.6296]], "relaxed_in": "r²SCAN+rVV10", "starting_structure": "a calculated one from the Alexandria database"}, "ground_state": {"method": "r²SCAN+rVV10", "program": "dft", "energy_above_hull_meV_per_atom": 33, "magnetic_order": "none"}, "notes_on_the_results": {"notes": ["The undoped crystal's own electrons and holes change the coefficient by 10 μV/K or more up to 10¹⁸ per cm³ at 900 K, and the second set's often at heavier doping and lower temperature too. Those values hang on the gap, and on giving electrons and holes the same relaxation time. r²SCAN usually makes a gap too narrow. HSE06 gives these bands a gap of 1.22 eV.", "The bands have a gap of 0.71 eV, against a gap of 0.72 eV without spin–orbit coupling.", "Within 0.3 eV of their bottom, the conduction bands have minima at Γ (one valley) and at M (one valley, 0.19 eV higher). Valleys with a barrier of under 15 meV between them count as one. Where two bands cross, the interpolation can make the crossing look like a valley.", "The sums count the calculated bands' states within 1.2 eV of the band edges, with BoltzTraP2's limit on the Fermi function's argument (fd._FD_XMAX) set to 60. For the second set, our script finds the mean squared velocity at each energy in bins of 0.005 meV, on up to eight randomly shifted k-meshes.", "BoltzTraP2 interpolated the bands from 477 k-points that symmetry leaves distinct, and misses further points near the edges by about 1 meV. The crystal's lattice planes lie up to 9.7 Å apart, so each k-point near a band edge was put on a line of 16 across the zone, at right angles to those planes. As a check, the sums were repeated with lines of half as many, and with a Fourier series that is smoother from one line to the next, each time with other random shifts. That changes the given tables of Seebeck coefficients and conductivities by 3% or less, with a coefficient's size taken as at least 86 μV/K and at most 500.", "The undoped values hang on the gap, and the coefficient above all on the assumption that electrons and holes have the same relaxation time. At 600 K they hold only for a perfect crystal, since a real one's defects can outnumber so few carriers. At 300 K so few carriers cross the gap that they aren't given.", "A null Seebeck coefficient at one doping is where the Fermi level would lie over 0.5 eV beyond the gap, which wasn't calculated.", "The highest power factor is sought among the dopings of 10¹⁷ to 10²¹ per cm³ that give the coefficient the carriers' own sign, and leave the Fermi level within 0.5 eV of the gap. At 300 and 600 K its coefficient is under 100 μV/K in size, so the carriers' own conduction of heat would leave a poor thermoelectric.", "The remaining notes are on the crystal's structure and ground state.", "At its size, the gap in r²SCAN+rVV10 is typically 20 to 40% too narrow, by our tests, and can be under half the real one."]}, "run_times": {"this_property": ["r²SCAN single point, 2 runs (12 atoms): 15 s (36 k-points) and 28 s (128 k-points) on 4 vCPUs (AMD EPYC).", "r²SCAN single point with band energies (12 atoms, 64 k-points, bands at 63 k-points): 20 s on 16 vCPUs (AMD EPYC).", "r²SCAN single point with band energies (12 atoms, 64 k-points, bands at 11 k-points): 20 s on 4 vCPUs (AMD EPYC).", "r²SCAN+SOC single point with band energies, 3 runs (12 atoms, 75 k-points): from 31 s (bands at 20 k-points) to 1.8 min (bands at 117 k-points) on 16 vCPUs (Intel Xeon), summing to 3.1 min.", "r²SCAN+SOC single point with band energies, 2 runs (12 atoms, 75 k-points, bands at 177 k-points): 2.0 to 3.1 min each on 16 vCPUs (Intel Xeon).", "BoltzTraP2, band interpolation and Boltzmann transport, 3 runs (12 atoms, 20 bands): from 18 s (477 irreducible k-points) to 20 s (260 irreducible k-points) on 4 vCPUs (AMD EPYC), summing to 58 s.", "BoltzTraP2, band interpolation and search for valleys (12 atoms, 20 bands, 129 irreducible k-points): 2 s on 4 vCPUs (AMD EPYC).", "Together these used 2.4 vCPU-hours."]}}